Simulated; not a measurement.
{"formula": "Gd3TaO7", "space_group": "Cmcm", "property": "magnetic ordering temperature, exchange couplings and magnons", "method": {"name": "r²SCAN fit to collinear orders' energies, with a classical Monte Carlo", "program": "The DFT code and UppASD 6.0.2", "known_error": "Our tests had too few crystals with such spins to give its error."}, "notes": ["These values belong to the calculated collinear order, which may well not be the real one, and another order would have others.", "The couplings are from the energies of collinear orders, with the relaxed crystal held. 12 runs were made, in cells of up to 44 atoms. The k-meshes have 27 to 36 points.", "The model leaves out anisotropy, which can hold a collinear order against a small gain.", "The Curie–Weiss temperature is much rougher than an ordering temperature, and can have the wrong sign where couplings compete.", "A coupling's neighbours are the number of such pairs that an atom of its first site has, on average.", "With the same couplings, quantum spins S would have mean-field and Curie–Weiss temperatures (S + 1)/S times as large as these classical ones.", "The model leaves out the spins' dipolar energy, which matters where they order at a few kelvin.", "An element's sites are numbered as they come in the structure.", "The values leave out spin–orbit coupling.", "The remaining notes are on the crystal's structure and ground state.", "In a wide-gap oxide of Ti, V, Nb, Ta, Mo or W, the gap in r²SCAN is typically 0 to 15% below the measured edge of absorption, by our tests.", "r²SCAN can choose the wrong magnetic order, or give one to a crystal that really has none."], "caution": "Some of these results are doubtful; see the notes after them.", "values": {"curie_temperature_K": null, "mean_field_temperature_K": null, "curie_weiss_temperature_K": -14, "model_keeps_the_order": false, "magnon_bandwidth_meV": null, "mean_spins_with_what_they_induce_μB": {"Gd1": 7.0, "Gd2": 7.0}, "chief_couplings": [{"pair": "Gd2–Gd2", "distance_Å": 3.71, "neighbours": 2, "spins": "parallel", "J_meV": -0.22}, {"pair": "Gd2–Gd2", "distance_Å": 3.85, "neighbours": 2, "spins": "parallel", "J_meV": -0.29}, {"pair": "Gd2–Gd2", "distance_Å": 4.9, "neighbours": 1, "spins": "parallel", "J_meV": -0.04}, {"pair": "Gd1–Gd2", "distance_Å": 3.76, "neighbours": 4, "spins": "opposed", "J_meV": -0.5}, {"pair": "Gd1–Gd2", "distance_Å": 3.79, "neighbours": 4, "spins": "opposed", "J_meV": -0.45}, {"pair": "Gd1–Gd1", "distance_Å": 3.77, "neighbours": 2, "spins": "parallel", "J_meV": -0.67}]}, "structure": {"cell": {"a": 10.703, "b": 7.371, "c": 7.545}, "sites": [["Gd", "4a", 0, 0, 0], ["Gd", "8g", 0.2288, 0.2904, 0.25], ["Ta", "4b", 0, 0.5, 0], ["O", "4c", 0, 0.4255, 0.25], ["O", "8g", 0.1317, 0.0221, 0.25], ["O", "16h", 0.128, 0.3094, 0.5353]], "relaxed_in": "r²SCAN", "starting_structure": "a calculated one from the Materials Project"}, "ground_state": {"method": "r²SCAN", "program": "dft", "energy_above_hull_meV_per_atom": 14, "magnetic_order": "ferrimagnetic", "kind_of_order_is_decided_in_this_method": false}, "notes_on_the_results": {"notes": ["They are fitted to E = −Σ J e·e over pairs of unit vectors, so a positive J favours parallel spins. There are 7 couplings, out to 4.9 Å, which take in those of longer bonds. Of the couplings, 1 is too small to tell from none, and taken as none. The fit misses the energies by 0.02 meV per spin, where those energies span 2.5 meV per spin.", "All of one atom's couplings add up to: Gd1 +2.43, Gd2 +0.82 meV. In such a sum each counts as positive where it favours this order. In the model, parallel spins lie 2.5 meV per spin above this order, with the structure held.", "Cooled in UppASD, the model ends in a spiral or canted state, 0.06 meV per spin below this order. That gain is 8.0% of the cooled state's energy. In that state the Gd1–Gd2 pairs at 3.76 Å that are opposed in this order have a mean cosine of −0.61, and the Gd2–Gd2 pairs at 3.85 Å that are parallel in this order have a mean cosine of −0.25.", "In a classical Monte Carlo (UppASD) the cooled state orders at 2.5 K, against 6.5 K in mean field. Since that state isn't the collinear order that was calculated, neither of its temperatures is given as a value. In a ferrimagnet the Curie–Weiss temperature describes only the susceptibility far above the transition, and says little about the transition itself.", "The remaining notes are on the crystal's structure and ground state.", "The crystal lies 14 meV per atom above another structure of this formula, one from the Materials Project in space group C222_1.", "The magnetic order is undecided, since the lowest states are too close to rank with confidence.", "The gap depends on the order: in r²SCAN and on the same k-points, another state, with opposed spins and no net moment, has a gap that is 0.25 eV wider."]}, "run_times": {"this_property": ["r²SCAN single point, 5 runs (22 atoms, 36 k-points, spin-polarised): 31 to 88 s each on 4 vCPUs (AMD EPYC), summing to 4.2 min.", "r²SCAN single point, 7 runs (spin-polarised): from 12 s (22 atoms, 36 k-points) to 49 s (44 atoms, 3×3×3 k-mesh) on 16 vCPUs (AMD EPYC), summing to 3.0 min.", "UppASD, classical Heisenberg Monte Carlo temperature scan with the model's ground state (6 spins and 28 couplings per cell, supercells of some thousands of spins): 20 s on 16 vCPUs (Intel Xeon).", "Together these used 69 vCPU-minutes."]}}